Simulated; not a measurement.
{"formula": "TiMnIrGe", "space_group": "F-43m", "property": "large polarons", "method": {"name": "r²SCAN, by Fröhlich's model and Feynman's solution of it, from the band masses, the Born charges and the vibrations at Γ", "program": "dft", "known_error": "In our tests on six simple semiconductors and halides, the electrons' coupling lay within 20% of the value that follows from measurements in five (listed by Devreese, arXiv:cond-mat/0004497) and was half of it in CuCl (whose measured phonon we took from memory), and holes, edges of d or f bands and compounds of Pb, Bi or Po weren't tested."}, "notes": ["Spin–orbit coupling is left out. Where an edge is made of the levels of Ir, other than s levels, it can change that carrier's mass severalfold, and the other values change with the mass.", "Masses are in electron masses, at the polar phonons' energy from each band edge, and α is the Fröhlich coupling. The model leaves out short-range forces, which can trap a carrier whatever its α.", "The remaining notes are on the crystal's structure and ground state.", "In an intermetallic compound, boride, carbide or silicide of a transition metal, the gap in r²SCAN can be too wide as well as too narrow."], "caution": "Some of these results are doubtful; see the notes after them.", "structure": {"cell": {"a": 5.969}, "sites": [["Ti", "4a", 0, 0, 0], ["Mn", "4c", 0.25, 0.25, 0.25], ["Ir", "4d", 0.75, 0.75, 0.75], ["Ge", "4b", 0.5, 0.5, 0.5]], "relaxed_in": "r²SCAN", "starting_structure": "a calculated one from the Open Quantum Materials Database"}, "values": {"electron_frohlich_coupling": 0.26, "electron_polaron_binding_meV": 11, "electron_polaron_mass_m_e": 0.58, "hole_frohlich_coupling": 0.211, "hole_polaron_binding_meV": 8.7, "hole_polaron_mass_m_e": 0.41, "mean_longitudinal_polar_phonon_meV": 41}, "ground_state": {"method": "r²SCAN", "program": "dft", "energy_above_hull_meV_per_atom": 134, "magnetic_order": "none"}, "notes_on_the_results": {"notes": ["ε∞ is 26.14 and ε₀ is 51.4, and 1/ε∞ − 1/ε₀, as a mean over directions, is 0.0188. The longitudinal polar modes that screen most lie at about 43 meV.", "Electrons, at X: the conductivity mass is 0.56, and α uses ⟨√m⟩² = 0.58. Summed over the polar modes, α is 0.26, and with a mean phonon of 41 meV the length √(ħ/2mω) is 12.7 Å. The polaron is bound by 10.7 meV, and its mass is 0.58.", "Holes, at Γ: the conductivity mass is 0.40, and α uses ⟨√m⟩² = 0.38, over 3 bands. Summed over the polar modes, α is 0.21, and with a mean phonon of 41 meV the length √(ħ/2mω) is 15.7 Å. The polaron is bound by 8.7 meV, and its mass is 0.41.", "With so narrow a calculated gap, ε∞ and a light band's mass can be far off, and the polarons' values with them."]}, "run_times": {"this_property": ["r²SCAN DFPT Γ-point phonons, permittivity and Born charges with their ground state (4 atoms, 432 k-points, further k-points of its own for the field's response): 19 s on 4 vCPUs (Intel Xeon).", "r²SCAN single point with band energies, 2 runs (4 atoms, 432 k-points): 8 s (bands at 56 k-points) and 8 s (bands at 49 k-points) on 4 vCPUs (Intel Xeon).", "Together these used 2.3 vCPU-minutes."]}}